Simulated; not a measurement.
{"material": "In₀.₂₅Al₀.₅Ga₀.₂₅N/In₀.₀₆₂₅Ga₀.₉₃₇₅N on GaN(0001)", "family": "junctions of wurtzite nitrides and oxides", "design": {"substrate": "GaN", "face": "0001", "first": "In0.25Al0.5Ga0.25N", "second": "In0.0625Ga0.9375N"}, "junction": "In₀.₂₅Al₀.₅Ga₀.₂₅N/In₀.₀₆₂₅Ga₀.₉₃₇₅N on GaN(0001)", "substrate": "GaN", "face": "0001", "method": "VASP 6.6.1, with our DFT code for larger cells. Each layer is strained to the substrate's lattice and relaxed in r²SCAN+rVV10. Its band edges are HSE06's, plus the shift that spin–orbit coupling gives the valence edge in r²SCAN. A superlattice of the two, relaxed in r²SCAN, lines them up. An alloy's conduction edge is the centre of its lowest unfolded valley. For the first layer, our DFT code then relaxed the small cell and several random ones of 256 atoms in r²SCAN+rVV10, under the same strain, and calculated their levels in HSE06. The random cells' mean edges take the place of the small cell's. They are lined up with that cell by the mean potential at their atoms. The two programs' energies are matched at the small cell's highest filled and lowest empty levels, and our DFT code's unfolded weights are scaled to match VASP's in the small cell. The superlattice, the spin–orbit shift and the structures that are shown are the small cell's.", "check_against_measurements": {"summary": "Against ten measured wurtzite junctions, all with GaN or ZnO as one side, changes in the barrier for holes were worse than predicting none. That comes from ScAlN on GaN, which missed a second-hand value (Jin et al., 2020, as quoted by Lonergan et al., 2026) by 0.79 eV. Our DFT code gives the same barrier within 0.01, and the cause is unchecked. Scandium was left out of these rules after that was seen. The other nine missed by 0.07 on average, where their measured barriers average only 0.11 and none is over 0.25, so they miss the bar too. Of four barriers for electrons, two came out at about half the measured value, and one at over twice it. Larger barriers are unchecked, and the gaps weren't scored.", "properties": {"barrier for electrons": {"bar": "missed, with only four measured junctions against the six needed, which were 0.18 eV off on barriers that average 0.33", "least_change_taken_as_resolved": "0.35 eV"}, "barrier for holes": {"bar": "missed, with an error in a change of 0.25 eV, or 0.09 without one junction with scandium, where predicting no change has 0.17 and the bar is half of that", "least_change_taken_as_resolved": "0.35 eV"}}, "failed": {"barrier for holes, counting one junction with scandium, which was then left out of the family": "an error in a change of 0.25 eV, against a bar of 0.09 and 0.17 for predicting no change"}}, "limits": "The atoms are at rest and the interfaces abrupt. Each layer is taken as coherent and uniform, whether or not it could be grown so. This method's gaps are mostly too small, by up to about 0.3 eV in cubic III–V compounds, 0.5 in cubic II–VI ones and 0.9 in ZnO, so it can close a narrow gap that is really open. On this polar face the layers' polarisation gives them fields. The barriers are the steps at the interfaces, without those. In the first layer, the small cell lines indium up in a chain, which tends to lift and split its top valence levels. That is why the edges are from larger cells. The splitting and the structures that are shown, the superlattice's too, have the chain, and aren't the random alloy's. The random cells' standard errors are only from the scatter between them, and their edges aren't known to have converged with their size. In the first layer, the highest level of some random cells is a tail state with little of Γ's weight, and their band itself lies lower. The alloy of the second layer has only its small cell. An alloy's small cell can split its top valence bands without any strain, which lifts its valence edge. The small cell also mixes the valleys, so the conduction edge can lie 0.3 eV or more above the cell's lowest level, and is then uncertain by about 0.1. The line-up is the mean over two cuts of the alloy's cell, of which the first is shown. The check against measurements was made without the larger cells, so it doesn't test that step.", "definition": "A barrier is the step in energy that a carrier meets in passing from the first layer into the second, as the mean of the superlattice's two interfaces. For electrons it is the second layer's conduction edge less the first's, and for holes the first layer's valence edge less the second's.", "barriers_eV": {"HSE06": {"electrons": 0.017, "holes": -0.176}, "HSE06 with spin–orbit coupling": {"electrons": 0.017, "holes": -0.18}}, "alignment_as_calculated": "of type II, with electrons in the first layer and holes in the second, whose edges lie 2.94 eV apart, though its smaller barrier is near enough to zero for the method's error to change the type", "fields_along_0001_in_the_superlattices_layers_MV_per_cm": [0.3, 0.4], "first_layer": {"material": "In0.25Al0.5Ga0.25N", "cell": "one special quasirandom structure of 32 atoms, and 12 random cells of 256 for its edges", "unstrained_a_by_Vegards_law_A": 3.232, "mean_strain_in_plane_percent": -1.55, "strain_along_growth_axis_percent": 1.38, "mean_tensile_stress_in_plane_GPa": -5.8, "mean_bond_lengths_A": {"Al–N": 1.903, "Ga–N": 1.95, "In–N": 2.095}, "band_gap_eV": {"HSE06": 3.122, "HSE06 with spin–orbit coupling": 3.125}, "standard_errors_of_the_random_cells_mean_eV": {"valence_edge": 0.016, "conduction_edge": 0.005, "gap": 0.018}, "small_cells_HSE06_valleys_above_its_own_conduction_edge_eV": {"Γ": [0.0], "U": [2.04, 1.98, 2.01], "K": [2.59], "M": [3.05, 2.93, 2.94]}, "small_cells_r2SCAN_splitting_of_top_two_valence_bands_by_strain_and_its_low_symmetry_eV": 0.097, "small_cells_own_highest_level_above_the_valence_edge_eV": 0.231, "structure_before_relaxing": {"cell_A": [[6.364, 0.0, 0.0], [-3.182, 5.511, 0.0], [0.0, 0.0, 10.516]], "symbols": ["In", "N", "Al", "N", "Ga", "N", "Al", "N", "Ga", "N", "Al", "N", "In", "N", "Al", "N", "In", "N", "Ga", "N", "Al", "N", "Al", "N", "Ga", "N", "In", "N", "Al", "N", "Al", "N"], "positions_A": [[0.0, 1.837, 1.314], [0.0, 1.837, 3.286], [1.591, 0.919, 3.943], [1.591, 0.919, 0.657], [0.0, 1.837, 6.572], [0.0, 1.837, 8.544], [1.591, 0.919, 9.201], [1.591, 0.919, 5.915], [-1.591, 4.593, 1.314], [-1.591, 4.593, 3.286], [0.0, 3.674, 3.943], [0.0, 3.674, 0.657], [-1.591, 4.593, 6.572], [-1.591, 4.593, 8.544], [0.0, 3.674, 9.201], [0.0, 3.674, 5.915], [3.182, 1.837, 1.314], [3.182, 1.837, 3.286], [4.773, 0.919, 3.943], [4.773, 0.919, 0.657], [3.182, 1.837, 6.572], [3.182, 1.837, 8.544], [4.773, 0.919, 9.201], [4.773, 0.919, 5.915], [1.591, 4.593, 1.314], [1.591, 4.593, 3.286], [3.182, 3.674, 3.943], [3.182, 3.674, 0.657], [1.591, 4.593, 6.572], [1.591, 4.593, 8.544], [3.182, 3.674, 9.201], [3.182, 3.674, 5.915]]}, "structure_after_relaxing": {"cell_A": [[6.364, 0.0, 0.0], [-3.182, 5.511, 0.0], [0.0, 0.0, 10.561]], "symbols": ["In", "N", "Al", "N", "Ga", "N", "Al", "N", "Ga", "N", "Al", "N", "In", "N", "Al", "N", "In", "N", "Ga", "N", "Al", "N", "Al", "N", "Ga", "N", "In", "N", "Al", "N", "Al", "N"], "positions_A": [[-0.017, 1.824, 1.362], [0.025, 1.85, 3.501], [1.604, 0.917, 4.015], [1.574, 0.831, 0.491], [0.025, 1.858, 6.593], [0.004, 1.85, 8.587], [1.582, 0.916, 9.206], [1.637, 1.033, 5.9], [-1.578, 4.611, 1.253], [-1.467, 4.676, 3.276], [0.017, 3.702, 3.953], [0.003, 3.756, 0.555], [-1.552, 4.592, 6.663], [-1.592, 4.579, 8.763], [0.007, 3.676, 9.237], [0.146, 3.662, 5.848], [3.195, 1.815, 1.304], [3.161, 1.711, 3.412], [4.761, 0.892, 4.064], [4.786, 0.813, 0.431], [3.166, 1.829, 6.658], [3.167, 1.83, 8.579], [4.769, 0.901, 9.135], [4.74, 0.888, 6.051], [1.575, 4.613, 1.244], [1.464, 4.647, 3.214], [3.167, 3.705, 4.005], [3.174, 3.774, 0.565], [1.579, 4.577, 6.659], [1.569, 4.575, 8.561], [3.158, 3.677, 9.216], [3.06, 3.603, 6.12]]}}, "second_layer": {"material": "In0.0625Ga0.9375N", "cell": "one special quasirandom structure of 32 atoms", "unstrained_a_by_Vegards_law_A": 3.204, "mean_strain_in_plane_percent": -0.69, "strain_along_growth_axis_percent": 0.42, "mean_tensile_stress_in_plane_GPa": -3.1, "mean_bond_lengths_A": {"Ga–N": 1.945, "In–N": 2.089}, "band_gap_eV": {"HSE06": 2.964, "HSE06 with spin–orbit coupling": 2.962}, "HSE06_valleys_above_conduction_edge_eV": {"Γ": [0.0], "U": [2.26, 2.26, 2.26], "K": [3.16], "M": [3.35, 3.35, 3.35]}, "r2SCAN_splitting_of_top_two_valence_bands_by_strain_and_the_cells_low_symmetry_eV": 0.008, "structure_before_relaxing": {"cell_A": [[6.364, 0.0, 0.0], [-3.182, 5.511, 0.0], [0.0, 0.0, 10.471]], "symbols": ["In", "N", "Ga", "N", "Ga", "N", "Ga", "N", "Ga", "N", "Ga", "N", "Ga", "N", "Ga", "N", "Ga", "N", "Ga", "N", "Ga", "N", "Ga", "N", "Ga", "N", "Ga", "N", "Ga", "N", "Ga", "N"], "positions_A": [[0.0, 1.837, 1.309], [0.0, 1.837, 3.272], [1.591, 0.919, 3.927], [1.591, 0.919, 0.654], [0.0, 1.837, 6.544], [0.0, 1.837, 8.508], [1.591, 0.919, 9.162], [1.591, 0.919, 5.89], [-1.591, 4.593, 1.309], [-1.591, 4.593, 3.272], [0.0, 3.674, 3.927], [0.0, 3.674, 0.654], [-1.591, 4.593, 6.544], [-1.591, 4.593, 8.508], [0.0, 3.674, 9.162], [0.0, 3.674, 5.89], [3.182, 1.837, 1.309], [3.182, 1.837, 3.272], [4.773, 0.919, 3.927], [4.773, 0.919, 0.654], [3.182, 1.837, 6.544], [3.182, 1.837, 8.508], [4.773, 0.919, 9.162], [4.773, 0.919, 5.89], [1.591, 4.593, 1.309], [1.591, 4.593, 3.272], [3.182, 3.674, 3.927], [3.182, 3.674, 0.654], [1.591, 4.593, 6.544], [1.591, 4.593, 8.508], [3.182, 3.674, 9.162], [3.182, 3.674, 5.89]]}, "structure_after_relaxing": {"cell_A": [[6.364, 0.0, 0.0], [-3.182, 5.511, 0.0], [0.0, 0.0, 10.472]], "symbols": ["In", "N", "Ga", "N", "Ga", "N", "Ga", "N", "Ga", "N", "Ga", "N", "Ga", "N", "Ga", "N", "Ga", "N", "Ga", "N", "Ga", "N", "Ga", "N", "Ga", "N", "Ga", "N", "Ga", "N", "Ga", "N"], "positions_A": [[0.0, 1.837, 1.336], [-0.0, 1.837, 3.447], [1.608, 0.909, 3.969], [1.684, 0.865, 0.591], [0.0, 1.837, 6.544], [0.0, 1.837, 8.511], [1.604, 0.911, 9.129], [1.599, 0.914, 5.917], [-1.582, 4.598, 1.297], [-1.587, 4.595, 3.269], [-0.0, 3.694, 3.969], [0.0, 3.781, 0.591], [-1.599, 4.588, 6.548], [-1.602, 4.587, 8.492], [-0.0, 3.69, 9.129], [0.0, 3.684, 5.917], [3.182, 1.827, 1.297], [3.182, 1.832, 3.269], [4.756, 0.909, 3.969], [4.68, 0.865, 0.591], [3.182, 1.846, 6.548], [3.182, 1.85, 8.492], [4.76, 0.911, 9.129], [4.765, 0.914, 5.917], [1.582, 4.598, 1.297], [1.587, 4.595, 3.269], [3.182, 3.674, 3.913], [3.182, 3.674, 0.661], [1.599, 4.588, 6.548], [1.602, 4.587, 8.492], [3.182, 3.674, 9.166], [3.182, 3.674, 5.872]]}}, "superlattice_before_relaxing": {"cell_A": [[6.364, 0.0, 0.0], [-3.182, 5.511, 0.0], [0.0, 0.0, 31.55]], "symbols": ["In", "N", "Al", "N", "Ga", "N", "Al", "N", "Ga", "N", "Al", "N", "In", "N", "Al", "N", "In", "N", "Ga", "N", "Al", "N", "Al", "N", "Ga", "N", "In", "N", "Al", "N", "Al", "N", "In", "N", "Al", "N", "Ga", "N", "Al", "N", "In", "N", "Ga", "N", "Ga", "N", "In", "N", "In", "N", "Ga", "N", "Ga", "N", "Ga", "N", "Ga", "N", "Ga", "N", "Ga", "N", "Ga", "N", "Ga", "N", "Ga", "N", "Ga", "N", "Ga", "N", "Ga", "N", "Ga", "N", "Ga", "N", "Ga", "N", "In", "N", "Ga", "N", "Ga", "N", "Ga", "N", "Ga", "N", "Ga", "N", "Ga", "N", "Ga", "N"], "positions_A": [[-0.017, 1.824, 1.362], [0.025, 1.85, 3.501], [1.604, 0.917, 4.015], [1.574, 0.831, 0.491], [0.025, 1.858, 6.593], [0.004, 1.85, 8.587], [1.582, 0.916, 9.206], [1.637, 1.033, 5.9], [-1.578, 4.611, 1.253], [-1.467, 4.676, 3.276], [0.017, 3.702, 3.953], [0.003, 3.756, 0.555], [-1.552, 4.592, 6.663], [-1.592, 4.579, 8.763], [0.007, 3.676, 9.237], [0.146, 3.662, 5.848], [3.195, 1.815, 1.304], [3.161, 1.711, 3.412], [4.761, 0.892, 4.064], [4.786, 0.813, 0.431], [3.166, 1.829, 6.658], [3.167, 1.83, 8.579], [4.769, 0.901, 9.135], [4.74, 0.888, 6.051], [1.575, 4.613, 1.244], [1.464, 4.647, 3.214], [3.167, 3.705, 4.005], [3.174, 3.774, 0.565], [1.579, 4.577, 6.659], [1.569, 4.575, 8.561], [3.158, 3.677, 9.216], [3.06, 3.603, 6.12], [-0.017, 1.824, 11.923], [0.025, 1.85, 14.062], [1.604, 0.917, 14.577], [1.574, 0.831, 11.052], [-1.578, 4.611, 11.814], [-1.467, 4.676, 13.837], [0.017, 3.702, 14.515], [0.003, 3.756, 11.117], [3.195, 1.815, 11.866], [3.161, 1.711, 13.973], [4.761, 0.892, 14.626], [4.786, 0.813, 10.992], [1.575, 4.613, 11.806], [1.464, 4.647, 13.776], [3.167, 3.705, 14.566], [3.174, 3.774, 11.126], [0.0, 1.837, 17.178], [0.0, 1.837, 19.289], [1.608, 0.909, 19.811], [1.684, 0.865, 16.433], [0.0, 1.837, 22.386], [0.0, 1.837, 24.353], [1.604, 0.911, 24.971], [1.599, 0.914, 21.759], [-1.582, 4.598, 17.14], [-1.587, 4.595, 19.111], [-0.0, 3.694, 19.811], [0.0, 3.781, 16.433], [-1.599, 4.588, 22.39], [-1.602, 4.587, 24.334], [-0.0, 3.69, 24.971], [0.0, 3.684, 21.759], [3.182, 1.827, 17.14], [3.182, 1.832, 19.111], [4.756, 0.909, 19.811], [4.68, 0.865, 16.433], [3.182, 1.846, 22.39], [3.182, 1.85, 24.334], [4.76, 0.911, 24.971], [4.765, 0.914, 21.759], [1.582, 4.598, 17.14], [1.587, 4.595, 19.111], [3.182, 3.674, 19.755], [3.182, 3.674, 16.503], [1.599, 4.588, 22.39], [1.602, 4.587, 24.334], [3.182, 3.674, 25.008], [3.182, 3.674, 21.714], [0.0, 1.837, 27.65], [0.0, 1.837, 29.761], [1.608, 0.909, 30.283], [1.684, 0.865, 26.905], [-1.582, 4.598, 27.612], [-1.587, 4.595, 29.583], [-0.0, 3.694, 30.283], [0.0, 3.781, 26.905], [3.182, 1.827, 27.612], [3.182, 1.832, 29.583], [4.756, 0.909, 30.283], [4.68, 0.865, 26.905], [1.582, 4.598, 27.612], [1.587, 4.595, 29.583], [3.182, 3.674, 30.228], [3.182, 3.674, 26.975]]}, "superlattice_after_relaxing": {"cell_A": [[6.364, 0.0, 0.0], [-3.182, 5.511, 0.0], [0.0, 0.0, 31.55]], "symbols": ["In", "N", "Al", "N", "Ga", "N", "Al", "N", "Ga", "N", "Al", "N", "In", "N", "Al", "N", "In", "N", "Ga", "N", "Al", "N", "Al", "N", "Ga", "N", "In", "N", "Al", "N", "Al", "N", "In", "N", "Al", "N", "Ga", "N", "Al", "N", "In", "N", "Ga", "N", "Ga", "N", "In", "N", "In", "N", "Ga", "N", "Ga", "N", "Ga", "N", "Ga", "N", "Ga", "N", "Ga", "N", "Ga", "N", "Ga", "N", "Ga", "N", "Ga", "N", "Ga", "N", "Ga", "N", "Ga", "N", "Ga", "N", "Ga", "N", "In", "N", "Ga", "N", "Ga", "N", "Ga", "N", "Ga", "N", "Ga", "N", "Ga", "N", "Ga", "N"], "positions_A": [[0.003, 1.827, 1.377], [0.031, 1.847, 3.524], [1.605, 0.92, 4.051], [1.597, 0.8, 0.556], [0.025, 1.858, 6.612], [-0.0, 1.853, 8.591], [1.579, 0.921, 9.2], [1.638, 1.037, 5.926], [-1.568, 4.605, 1.34], [-1.462, 4.672, 3.338], [0.024, 3.692, 3.99], [-0.0, 3.775, 0.621], [-1.547, 4.594, 6.671], [-1.593, 4.585, 8.763], [0.005, 3.68, 9.23], [0.152, 3.659, 5.873], [3.191, 1.828, 1.357], [3.163, 1.709, 3.457], [4.768, 0.891, 4.09], [4.778, 0.806, 0.543], [3.169, 1.829, 6.674], [3.167, 1.833, 8.584], [4.768, 0.906, 9.141], [4.742, 0.889, 6.069], [1.582, 4.605, 1.305], [1.469, 4.638, 3.262], [3.17, 3.699, 4.046], [3.194, 3.787, 0.628], [1.581, 4.58, 6.675], [1.566, 4.583, 8.566], [3.155, 3.682, 9.204], [3.062, 3.605, 6.151], [-0.016, 1.836, 11.919], [0.03, 1.865, 14.063], [1.611, 0.891, 14.532], [1.566, 0.842, 11.037], [-1.586, 4.616, 11.773], [-1.48, 4.678, 13.763], [-0.01, 3.736, 14.479], [0.001, 3.76, 11.099], [3.186, 1.829, 11.84], [3.143, 1.735, 13.941], [4.741, 0.893, 14.55], [4.786, 0.823, 10.995], [1.572, 4.614, 11.784], [1.464, 4.639, 13.747], [3.178, 3.724, 14.553], [3.166, 3.782, 11.1], [0.009, 1.859, 17.146], [-0.002, 1.835, 19.267], [1.597, 0.906, 19.824], [1.68, 0.845, 16.409], [-0.003, 1.83, 22.39], [0.0, 1.832, 24.344], [1.607, 0.907, 24.952], [1.593, 0.91, 21.761], [-1.565, 4.604, 17.189], [-1.579, 4.592, 19.142], [-0.006, 3.68, 19.836], [-0.004, 3.808, 16.372], [-1.604, 4.583, 22.382], [-1.602, 4.585, 24.317], [0.001, 3.688, 24.941], [-0.003, 3.674, 21.769], [3.168, 1.8, 17.179], [3.174, 1.816, 19.136], [4.758, 0.908, 19.816], [4.679, 0.852, 16.477], [3.181, 1.841, 22.379], [3.183, 1.844, 24.315], [4.758, 0.907, 24.954], [4.767, 0.911, 21.755], [1.555, 4.597, 17.199], [1.57, 4.589, 19.148], [3.178, 3.666, 19.754], [3.176, 3.675, 16.677], [1.6, 4.584, 22.379], [1.604, 4.585, 24.315], [3.183, 3.669, 24.98], [3.181, 3.668, 21.708], [0.005, 1.842, 27.606], [0.007, 1.85, 29.714], [1.607, 0.892, 30.205], [1.69, 0.864, 26.88], [-1.581, 4.591, 27.565], [-1.585, 4.584, 29.52], [0.002, 3.708, 30.233], [0.004, 3.782, 26.865], [3.185, 1.832, 27.584], [3.186, 1.845, 29.553], [4.767, 0.895, 30.196], [4.681, 0.864, 26.883], [1.588, 4.59, 27.567], [1.595, 4.582, 29.523], [3.19, 3.693, 30.204], [3.185, 3.67, 26.934]]}, "run_times": ["r²SCAN+rVV10 relaxation of the 32-atom cell in our DFT code (32 atoms): 25 s on 16 vCPUs (Intel Xeon).", "HSE06 levels of the 32-atom cell in our DFT code (32 atoms): 52 s on 16 vCPUs (Intel Xeon).", "r²SCAN+rVV10 relaxation of a random cell of 256 atoms in our DFT code, 12 runs (256 atoms): 101 to 282 s each on 32 vCPUs (AMD EPYC, Intel Xeon).", "HSE06 levels of a random cell of 256 atoms in our DFT code, 6 runs (256 atoms): 118 to 309 s each on 32 vCPUs (AMD EPYC, Intel Xeon).", "HSE06 levels of a random cell of 256 atoms in our DFT code, 6 runs (256 atoms): 14 to 23 s each on one H100."]}